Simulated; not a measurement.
{"formula": "SnCl2", "space_group": "Pnma", "property": "relaxed structure and ground state", "method": {"name": "vdW-DF2", "program": "VASP 6.6.1", "in_general": "The crystal is relaxed with density functional theory in VASP, a plane-wave PAW code, using vdW-DF2, a nonlocal van der Waals functional, with spin. DFT starts from a learned potential's guess (PET-MAD or PET-OMat) where that lies near the starting structure, and from the starting structure too where the guess goes far. A few collinear magnetic orders are tried wherever a moment survives, and the relaxation keeps the starting symmetry unless such an order lowers it. All this is at 0 K, for perfectly ordered crystals, without zero-point energy, spin–orbit coupling or a Hubbard U. VASP gives the energies, forces and stresses, and our own optimiser moves the atoms and the cell, with the stress corrected for the finite cutoff."}, "structure": {"cell": {"a": 8.103, "b": 4.526, "c": 9.586}, "sites": [["Sn", "4c", 0.2306, 0.25, 0.0672], ["Cl", "4c", 0.0177, 0.25, 0.8462], ["Cl", "4c", 0.1432, 0.25, 0.4188]], "relaxed_in": "vdW-DF2", "starting_structure": "a measured one from the Crystallography Open Database", "before_relaxation": {"space_group": "Pnma", "cell": {"a": 7.793, "b": 4.43, "c": 9.207}, "sites": [["Sn", "4c", 0.231, 0.25, 0.074], ["Cl", "4c", 0.022, 0.25, 0.845], ["Cl", "4c", 0.144, 0.25, 0.425]]}}, "values": {"volume_Å3_per_atom": 29.3, "density_g_per_cm3": 3.58, "formation_energy_eV_per_atom": -1.309, "band_gap_eV": 3.13, "least_direct_gap_eV": 3.26, "magnetic_order": "none"}, "measured": ["Measured at an unlisted temperature: a = 7.793 Å, b = 4.430 Å and c = 9.207 Å (Acta Crystallographica 14, 1002, 1961; COD 2310517). The relaxed volume is 10.6% larger. In the measured cell, the relaxed fractional coordinates put every atom within 0.07 Å of its measured place."], "notes_on_the_results": {"notes": ["Relaxed SnCl₂: space group Pnma, 12 atoms in the primitive cell, 29.30 Å³ per atom, 3.58 g/cm³", "Neighbours: Sn has 7 Cl at 2.73 to 3.44 Å [2 more Cl at 4.05 Å]. Cl1 has 3 Sn (1 at 2.73 and 2 at 3.14 Å). Cl2 has 4 Sn (2 at 2.86, 1 at 3.35 and 1 at 3.44 Å, the nearest two 104° apart).", "The strongest bonds, judged by their lengths, form chains, and the shortest contact between those is Sn–Cl at 3.35 Å.", "Formation energy: −1.309 eV per atom, from grey Sn (space group Fd-3m) and Cl₂ molecules.", "Magnetism: no moments survive from a start with parallel spins.", "Band gap (vdW-DF2): 3.13 eV, indirect, from a point near k = (0, 0.38, 0) to the zone-boundary point k = (0.5, 0, 0.5). The least direct gap is 3.26 eV, at a point near k = (0.43, 0, 0.26). Here k is in the reciprocal axes of the conventional cell."]}, "run_times": {"this_calculation": ["VASP, vdW-DF2 single point (12 atoms, 16 k-points, spin-polarised, light settings): 46 s on 16 vCPUs (AMD EPYC).", "The learned potential PET-OMat, finite-difference Hessian to precondition DFT's relaxation, 2 runs (12 atoms): 10 to 11 s each on 4 vCPUs (AMD EPYC).", "VASP, vdW-DF2 relaxation, 2 runs (12 atoms): 3.0 min (60 k-points, 3 steps) and 4.0 min (16 k-points, 6 steps) on 16 vCPUs (AMD EPYC).", "VASP, vdW-DF2 single point with band energies (12 atoms, 45 k-points, bands at 105 k-points): 3.0 min on 16 vCPUs (AMD EPYC).", "Together these used 2.9 vCPU-hours."]}}